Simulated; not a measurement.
{"formula": "Na6MnF12", "space_group": "P-1", "property": "relaxed structure and formation energy", "method": {"name": "r²SCAN+U (U = 1.7 eV on Mn)", "program": "dft", "known_error": "On oxides and halides with a U in our tests, it missed measured formation enthalpies by 0.03 eV per atom and volumes by 1% on average. Its competing phases and elements may have used any of our builds. Put on one zero, their energies agreed within 0.13 meV per atom in nine of ten, but about one magnetic run in fifty ended in another state."}, "notes": ["A learned potential took the relaxation's first steps, and DFT finished it. No distortion of lower symmetry was looked for, except any that an order of spins or orbitals brings, so the crystal may be unstable against one.", "The hull is built from a list of measured and predicted phases of these elements, in the same method. Most of those were relaxed by a learned potential and then loosely by DFT, which in a few left the potential's cell as it was.", "The energies of the metals with a U, and of O₂, F₂ and Cl₂, each have a shift that is fitted to measured formation enthalpies.", "In our tests on fluorides of Cr and Co, the method favoured the metal's higher valence by about 0.2 eV per metal atom, which bears on the energy above the hull.", "A label such as Na1 counts that element's sites, in the structure's order.", "The formation energy is relative to bcc Na, Mn's fitted energy and F₂'s fitted energy.", "In our tests on five chlorides and bromides, the gap in r²SCAN with a U was up to 1.5 eV too narrow. We have tested no fluoride, whose gap may be several eV too narrow.", "r²SCAN+U can choose the wrong magnetic order, or give one to a crystal that really has none."], "caution": "Some of these results are doubtful; see the notes after them.", "structure": {"cell": {"a": 6.28, "b": 6.398, "c": 6.454, "alpha": 101.72, "beta": 93.56, "gamma": 99.99}, "sites": [["Na", "2i", 0.1594, 0.2764, 0.6035], ["Na", "2i", 0.2982, 0.5878, 0.1269], ["Na", "2i", 0.3821, 0.8312, 0.7137], ["Mn", "1a", 0, 0, 0], ["F", "2i", 0.0271, 0.9382, 0.7156], ["F", "2i", 0.0308, 0.2834, 0.9853], ["F", "2i", 0.1309, 0.5656, 0.4408], ["F", "2i", 0.2902, 0.0205, 0.0491], ["F", "2i", 0.4044, 0.5293, 0.8029], ["F", "2i", 0.4757, 0.1453, 0.5954]], "relaxed_in": "r²SCAN+U (U = 1.7 eV on Mn)", "before_relaxation": {"source": "a calculated one from the Alexandria database", "space_group": "R-3", "cell": {"a": 9.826, "c": 9.481}, "sites": [["Na", "18f", 0.0603, 0.2578, 0.6508], ["Mn", "3a", 0, 0, 0], ["F", "18f", 0.0544, 0.1767, 0.8919], ["F", "18f", 0.0562, 0.2414, 0.4031]]}}, "values": {"formation_energy_eV_per_atom": -2.577, "energy_above_hull_meV_per_atom": 26, "band_gap_eV": 0.88, "gap_is_direct": true, "least_direct_gap_eV": 0.88, "density_g_per_cm3": 2.81, "volume_Å3_per_atom": 13.09, "magnetic_order": "ferrimagnetic", "kind_of_order_is_decided_in_this_method": false, "net_moment_μB_per_formula_unit": 1.0, "dimensions_of_bonding": 3, "is_polar": false, "nearest_neighbours_Å": {"Mn–F": 1.81, "F–F": 1.98, "Na–F": 2.15}, "neighbours": {"Na1 and Na3": "7 F at 2.15 to 2.63 Å", "Na2": "7 F (6 at 2.18 to 2.47 and 1 at 2.92 Å)", "Mn": "6 F (4 at 1.81 and 2 at 1.82 Å) [MnF₆ octahedron]", "F1 and F2": "1 Mn at 1.81 to 1.82 Å and 3 Na at 2.32 to 2.63 Å", "F3 and F6": "1 F at 1.98 to 2.09 Å and 4 Na at 2.26 to 2.45 Å", "F4": "1 Mn at 1.81 Å and 3 Na (2 at 2.41 and 1 at 2.92 Å)", "F5": "4 Na at 2.15 to 2.21 Å"}, "shortest_distances_of_other_pairs_Å": {"Na–Mn": 3.31, "Na–Na": 3.34}, "lowest_mixture_of_other_formulas": [{"formula": "Na2MnF6", "space_group": "P4_2/mnm", "share_of_atoms": 0.474, "formation_energy_eV_per_atom": -2.852, "structure_is_from": "OQMD"}, {"formula": "NaF2", "space_group": "I4/mmm", "share_of_atoms": 0.316, "formation_energy_eV_per_atom": -1.991, "structure_is_from": "Alexandria"}, {"formula": "NaF", "space_group": "Fm-3m", "share_of_atoms": 0.21, "formation_energy_eV_per_atom": -2.962, "structure_is_from": "the Materials Project"}], "energy_above_that_mixture_meV_per_atom": 26}, "notes_on_the_results": {"notes": ["The crystal's relaxation began in space group R-3 with 19 atoms in the primitive cell, and didn't keep that symmetry.", "Through its 7 F, each Na shares edges with 8 Na and 1 Mn, and corners with 2 Na and 1 Mn. Through its 6 F, Mn shares edges with 6 Na, and corners with 6 Na.", "Another structure of this formula, one from Alexandria in space group R-3, lies 16 meV per atom above the crystal.", "The magnetic order is undecided, since the lowest states are too close to rank with confidence.", "Occupations of the d shells' natural orbitals, out of 1 for each spin, with U = 1.7 eV on Mn: Mn, majority 0.99 × 3, 0.41, 0.40 and minority 0.30, 0.29, 0.13 × 2, 0.12.", "The band gap is direct, at the zone-boundary point k = (0.5, −0.5, 0). Both edges of the gap belong to the majority spin. The valence bands are as high at the zone-boundary point k = (0, 0.5, 0), to within 0.01 eV. Here k is in the reciprocal axes of the conventional cell."]}, "run_times": {"relaxation_and_ground_state": ["The learned potential PET-OMat, first guess at the structure, which DFT may not use (19 atoms): 8 s on 4 vCPUs (AMD EPYC).", "r²SCAN+U single point, 8 runs (19 atoms): from 16 s (54 k-points, spin-polarised, light settings) to 51 s (54 k-points, spin-polarised) on 4 vCPUs (Intel Xeon), summing to 4.7 min.", "r²SCAN+U single point, 43 runs (spin-polarised): from 6 s (19 atoms, 60 k-points, light settings) to 7.3 min (76 atoms, 98 k-points) on 16 vCPUs, summing to 29 min.", "r²SCAN+U search for the lowest filling of the orbitals, 2 runs (19 atoms, spin-polarised, light settings): 43 s (3×3×3 k-mesh) and 53 s (18 k-points) on 4 vCPUs (Intel Xeon).", "r²SCAN+U relaxation, 4 runs (spin-polarised): from 21 s (38 atoms, 80 k-points, 5 steps) to 17 min (76 atoms, 48 k-points, 11 steps) on 16 vCPUs, summing to 20 min.", "r²SCAN+U single point (19 atoms, 100 k-points, light settings): 1.8 min on 4 vCPUs (Intel Xeon).", "r²SCAN+U single point, 34 runs (spin-polarised): from 7 s (19 atoms, 48 k-points, light settings) to 98 s (76 atoms, 15 k-points, light settings) on 16 vCPUs (Intel Xeon), summing to 17 min.", "r²SCAN+U single point, 27 runs (spin-polarised): from 10 s (19 atoms, 24 k-points, light settings) to 5.8 min (19 atoms, 180 k-points) on 4 vCPUs (Intel Xeon), summing to 27 min.", "r²SCAN+U relaxation (19 atoms, 96 k-points, spin-polarised, 2 steps): 34 s on 16 vCPUs (Intel Xeon).", "r²SCAN+U single point with band energies (19 atoms, 180 k-points, bands at 296 k-points, spin-polarised): 86 s on 16 vCPUs (Intel Xeon).", "r²SCAN+U single point with band energies (19 atoms, 180 k-points, bands at 61 k-points, spin-polarised): 2.1 min on 4 vCPUs (Intel Xeon).", "Together these used 21 vCPU-hours."]}}